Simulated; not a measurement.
{"formula": "BiIn3S4", "space_group": "Cc", "property": "electronic permittivity and Born charges", "method": {"name": "HSE06 perturbation theory, with the ions held, on the structure from r²SCAN+rVV10", "program": "dft", "known_error": "In our tests of HSE06 on 19 crystals without moments, the electronic permittivity was typically 2% from the measured one, and at worst 35% too low."}, "notes": ["The indices and the reflectance, at normal incidence, hold well below the gap and above the vibrations, and the polarisability is by Clausius and Mossotti's relation. A single permittivity is a mean over directions, and the single index and the reflectance follow from the mean electronic permittivity. The principal indices are listed lowest first, and the birefringence is their spread.", "Tensors have x along a and y in the plane of a and b, and a Born tensor is that of the atom at its site's listed position, with a row for each direction of the field. An element's sites are numbered in the structure's order.", "The structure's stability wasn't tested in HSE06.", "The values leave out spin–orbit coupling.", "The remaining notes are on the crystal's structure and ground state.", "With spin–orbit coupling a gap in r²SCAN+rVV10 is usually too narrow, so it needn't be nearer the real one than the gap without."], "caution": "Some of these results are doubtful; see the notes after them.", "structure": {"cell": {"a": 13.401, "b": 7.148, "c": 8.696, "beta": 102.54}, "sites": [["Bi", "4a", 0, 0.0901, 0], ["In", "4a", 0.0297, 0.3911, 0.7802], ["In", "4a", 0.278, 0.0822, 0.6333], ["In", "4a", 0.3022, 0.3843, 0.287], ["S", "4a", 0.1734, 0.3974, 0.6315], ["S", "4a", 0.1995, 0.0974, 0.3321], ["S", "4a", 0.3701, 0.2204, 0.0705], ["S", "4a", 0.453, 0.2276, 0.7365]], "relaxed_in": "r²SCAN+rVV10", "starting_structure": "a calculated one from the Alexandria database"}, "values": {"electronic_permittivity": 8.92, "refractive_index": 2.99, "principal_refractive_indices": [2.947, 3.006, 3.009], "birefringence": 0.063, "reflectance_below_the_gap": 0.248, "electronic_polarisability_Å3_per_formula_unit": 35.2, "electronic_permittivity_tensor": [[8.81, 0, -0.17], [0, 9.06, 0], [-0.17, 0, 8.91]], "born_charges_e": [{"site": "Bi", "mean": 1.7, "tensor": [[1.25, -0.02, -0.4], [0.12, 1.95, 0.93], [-0.95, 0.55, 1.91]]}, {"site": "In1", "mean": 2.64, "tensor": [[3.04, 0.17, -0.41], [-0.08, 2.49, -0.17], [0.54, -0.22, 2.39]]}, {"site": "In2", "mean": 3.67, "tensor": [[3.45, -0.62, 0.02], [-0.54, 4.04, -0.14], [-0.37, -0.07, 3.52]]}, {"site": "In3", "mean": 2.64, "tensor": [[2.62, -0.05, 0.41], [-0.19, 2.94, -0.5], [-0.16, 0.25, 2.36]]}, {"site": "S1", "mean": -2.8, "tensor": [[-3.68, 0.03, 0.18], [-0.3, -2.57, -0.08], [0.38, -0.46, -2.16]]}, {"site": "S2", "mean": -2.69, "tensor": [[-2.56, -0.79, -0.12], [-0.38, -2.35, 0.43], [0.22, -0.33, -3.17]]}, {"site": "S3", "mean": -2.74, "tensor": [[-2.33, -0.56, 0.12], [-0.68, -3.02, -0.03], [0.18, -0.12, -2.88]]}, {"site": "S4", "mean": -2.42, "tensor": [[-1.79, -0.34, 0.2], [-0.2, -3.49, 0.64], [0.15, 0.93, -1.97]]}]}, "ground_state": {"method": "r²SCAN+rVV10", "program": "dft", "energy_above_hull_meV_per_atom": 118, "magnetic_order": "none"}, "notes_on_the_results": {"notes": ["Those differ slightly, which adds to the error of any difference between the runs, and can by itself fail a check.", "The field's first k-mesh was too coarse, so HSE06's response is from a finer one.", "Where the gap without exact exchange is narrow or closed, as it is here, HSE06's electronic permittivity can be far off. In our test on PbS, as HSE06 relaxed it, it was 24% too low.", "The remaining notes are on the crystal's structure and ground state.", "Spin–orbit coupling narrows the gap in r²SCAN+rVV10 little, if at all. In our tests on such compounds of Pb, Bi or Po, that gap was typically 20 to 30% narrower than HSE06's, which may itself be too wide."]}, "run_times": {"this_property": ["HSE06 single point (16 atoms, 3×3×3 k-mesh): 40 s on 16 vCPUs (AMD EPYC).", "HSE06 DFPT permittivity and Born charges with their ground state (16 atoms, 3×3×3 k-mesh): 22 min on 32 vCPUs (Intel Xeon).", "r²SCAN DFPT permittivity and Born charges with their ground state (16 atoms, 3×3×3 k-mesh): 2.0 min on 16 vCPUs (Intel Xeon).", "r²SCAN DFPT permittivity and Born charges with their ground state (16 atoms, 72 k-points, 180-point k-mesh for the density and further k-points of its own for the field's response): 3.0 min on 16 vCPUs (AMD EPYC).", "HSE06 DFPT permittivity and Born charges with their ground state (16 atoms, 72 k-points, further k-points of its own for the field's response): 12 min on 32 vCPUs (Intel Xeon).", "Together these used 20 vCPU-hours."]}}